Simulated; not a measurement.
{"material": "A free film of polar orthorhombic (Pca2₁) Hf0.5Zr0.5O2 with (001) faces, 3 layers of cations thick, at its crystal's own lattice, with 2 × (H2O taken up) on each face of the cell, with 1 × (H⁺ taken off on the polarisation's positive face and H⁺ added on its negative one) in the cell", "series": ["A free film of polar orthorhombic (Pca2₁) Hf0.5Zr0.5O2 with (001) faces, at its crystal's own lattice, with 2 × (H2O taken up) on each face of the cell, with 1 × (H⁺ taken off on the polarisation's positive face and H⁺ added on its negative one) in the cell. What changes is the thickness.", "A free film of a compound in the phase polar orthorhombic (Pca2₁) with (001) faces, 3 layers of cations thick, at its crystal's own lattice, with 2 × (H2O taken up) on each face of the cell, with 1 × (H⁺ taken off on the polarisation's positive face and H⁺ added on its negative one) in the cell. What changes is the compound."], "method": "Plane-wave PAW DFT in VASP 6.6.1, with static nuclei and a 600 eV cutoff, on a neutral periodic film of Zr3Hf3O16H8 with 14 Å of vacuum and a dipole correction. It was cut from the crystal's r²SCAN+rVV10 structure (indexed on a cell of 5.249, 5.038 and 5.061 Å at 90.0°, 90.0° and 90.0°), with a face of 5.038 × 5.249 Å at 90.0°. Hf and Zr fill alternate planes, which cross the film. Energies are on a 2×2 k-mesh that is shifted off Γ. Levels are on a 2×2 one with Γ, which can miss a band's edge, and so are HSE06's energies, as differences from r²SCAN+rVV10's. One-shot HSE06 is HSE06's energy and levels on r²SCAN+rVV10's orbitals, without self-consistency. There is no vibrational energy, substrate or electrode. The learned potential PET-MAD, with an electrostatic term of ours, relaxed 1086 arrangements of a face on 1 cut of the crystal, with the inside held, and then 43 whole films. It also relaxed 9 starts made from the forms that like films take at another thickness or strain, in a smaller cell or in a like compound, or from its own with Hf and Zr exchanged. With steps from PET-MAD, r²SCAN+rVV10 relaxed 3 structures, and this is the lowest that keeps the phase. The others ended +0.03 and +0.09 eV from it. No larger cell was searched, and no other phase unless this film or a like one fell into it. Every atom was free, with no symmetry. The other functionals' values are single points on that structure and on its crystal's. By our own marks, a film keeps its phase if at most a twentieth of its middle layers' bonds break, as few are new, and as vectors they lie within 0.35 Å of the crystal's on average. A bond that moves by over 1.2 Å counts as broken.", "known_errors": ["We have no measured energy for this sort of ending.", "The crystals' ionisation energies in HSE06, one-shot or self-consistent, against 9 from photoemission on oxides and GaN: 7% off on average (our mark is 10%), and 3 are too large in size; the changes between them are 71% off (mark 50%), and 24 of 27 go the right way. This missed our marks.", "A search with twice the effort, from another seed, found a lower form, by over 0.02 J/m², in 3 of 34 films with an ending or moved ions that keep their phase. The largest gain was 0.09 J/m², or 8% of their mean surface energy.", "The records give the forms so found, but a film with no such start may have missed as much.", "With hydrogen on the faces, the levels depend on which of several nearly tied arrangements is lowest. In 33 of our first 94 watered films with several forms, those within 0.1 eV of each other differed by over 0.5 eV in the vacuum's step, and by up to 1.9 eV, or 30% of an ionisation energy.", "In PBEsol, Quantum ESPRESSO's energies for each area differ from VASP's by 1.1% on average, in 82 of our bare films.", "On average over the 306 of our bare Hf0.5Zr0.5O2 films that had both, one-shot HSE06 differs from self-consistent HSE06 by 0.2% in the energy for each area, +0.05 eV (+0.6%) in the ionisation energy and +0.13 eV (+2.4%) in the gap."], "doubts": ["Some of these results are doubtful; see the notes after them."], "thickness_at_the_crystal's_density_nm": 0.76, "r²SCAN+rVV10_phase": "Of the 28 bonds that its middle has as cut, it has broken 0, and it has made 0 new. As vectors they lie 0.07 Å from the crystal's. The coordination there is 6.7. So it keeps its phase.", "energies": {"about": "The film's energy over that of its crystal and the gases, for the area of its two faces, so it's their mean. The cell takes up 4 H2O, as free molecules at 0 K.", "surface_energy_J_per_m2": {"r²SCAN+rVV10": -0.187, "r²SCAN": -0.224, "PBEsol": -0.287, "LDA": -0.611, "one-shot HSE06": -0.099, "HSE06": -0.105}, "the_compound's_usual_phase": "monoclinic (P2₁/c)", "the_film's_energy_over_that_phase's_crystal_and_the_gases_meV_per_cation": {"r²SCAN+rVV10": -63.6, "r²SCAN": -68.2, "PBEsol": -101.9, "LDA": -292.4, "one-shot HSE06": 12.2, "HSE06": 9.6}, "its_own_crystal's_part_of_that_meV_per_cation": {"r²SCAN+rVV10": 39.3, "r²SCAN": 55.3, "PBEsol": 55.8, "LDA": 43.9, "one-shot HSE06": 66.7, "HSE06": 67.1}, "coverage": "7.56 × (H2O taken up) per nm²", "energy_of_the_change_from_the_bare_film_eV": {"for": "the whole cell", "r²SCAN+rVV10": -9.019, "r²SCAN": -8.331, "PBEsol": -8.135, "LDA": -10.02, "one-shot HSE06": -7.453, "HSE06": -7.46, "methods_agree_on_the_sign": "yes"}}, "r²SCAN+rVV10_stress": {"about": "The film's stress beyond its crystal's, as the mean of its two faces. It's positive where a face would shrink, and x is along the cell's first axis.", "surface_stress_N_per_m": {"xx": -0.09, "yy": -1.3, "xy": -1.02}}, "r²SCAN+rVV10_polarisation": {"the_crystal's_bound_charge_by_formal_charges": "0.91 e on each face of the cell (55 μC/cm²), positive on the bottom", "opposite_charge_of_the_moved_ions_e": 1, "cations'_mean_shift_against_the_anions_along_x_y_and_the_normal_A": {"in_the_crystal": [0.0, 0.0, -0.289], "in_the_film's_middle": [0.012, -0.018, -0.3]}, "about_that_shift": "The film's is the crystal's, plus the mean change in each middle cation's offset from the centre of the 8 anions that are its nearest in the unstrained crystal. ", "that_shift_in_the_middle_along_the_crystal's_as_percent_of_it": 104}, "levels_eV": {"the_top's_vacuum_over_the_bottom's": {"r²SCAN+rVV10": -0.46, "r²SCAN": -0.45, "PBEsol": -0.43, "LDA": -0.44, "HSE06": -0.51}, "about_the_edges": "Against the vacuum beside each face. The film's own edges are its last filled and first empty levels, wherever in the film they lie. The crystal's edges are those of the bulk, placed by the mean potential at the middle layers' cations, so they leave out surface states and confinement.", "the_film's_own_edges": {"r²SCAN+rVV10": {"top": {"ionisation_energy": 5.61, "electron_affinity": 0.98}, "bottom": {"ionisation_energy": 6.08, "electron_affinity": 1.45}, "gap": 4.63}, "one-shot HSE06": {"top": {"ionisation_energy": 6.38, "electron_affinity": 0.49}, "bottom": {"ionisation_energy": 6.85, "electron_affinity": 0.96}, "gap": 5.89}, "HSE06": {"top": {"ionisation_energy": 6.32, "electron_affinity": 0.67}, "bottom": {"ionisation_energy": 6.83, "electron_affinity": 1.18}, "gap": 5.65}}, "the_crystal's_edges": {"r²SCAN+rVV10": {"top": {"ionisation_energy": 5.68, "electron_affinity": 1.1}, "bottom": {"ionisation_energy": 6.15, "electron_affinity": 1.57}, "gap": 4.58}, "one-shot HSE06": {"top": {"ionisation_energy": 6.44, "electron_affinity": 0.61}, "bottom": {"ionisation_energy": 6.9, "electron_affinity": 1.07}, "gap": 5.83}, "HSE06": {"top": {"ionisation_energy": 6.39, "electron_affinity": 0.66}, "bottom": {"ionisation_energy": 6.9, "electron_affinity": 1.17}, "gap": 5.73}}, "change_in_the_crystal's_ionisation_energy_from_the_bare_film_as_the_faces'_mean": {"r²SCAN+rVV10": -1.59, "one-shot HSE06": -1.59, "HSE06": -1.62, "methods_agree_on_the_sign": "yes"}}, "r²SCAN+rVV10_structure": {"about": "Coordinations are Hoppe's effective ones, with their weighted bond lengths. An anion's charge is Bader's, with its hydrogens'. A face's anions are those down to 1.2 Å under its outer layer of cations.", "space_group_within_0.05_A": "P1", "its_cut_leaves_two_like_faces": false, "the_crystal": {"coordination": 6.8, "bond_A": 2.139, "bader_charge_e": 2.67, "anions": ["4 O on 3 cations at 2.11 Å, -1.33 e", "4 O on 4 cations at 2.18 Å, -1.34 e"]}, "layers_of_cations_from_the_top": {"coordination": [6.8, 6.7, 6.8], "bond_A": [2.137, 2.141, 2.138], "bader_charge_e": [2.68, 2.67, 2.68]}, "spacings_between_them_A": [2.511, 2.534], "their_changes_from_the_crystal's_percent": [-0.8, 0.2], "each_face's_anions_and_any_foreign_ones_inside": {"top": ["2 O on 3 cations at 2.10 Å, -1.31 e", "1 OH on 1 cation at 2.16 Å, -0.70 e", "2 OH on 2 cations at 2.19 Å, -0.69 e", "1 OH2 on 1 cation at 2.25 Å, -0.02 e"], "bottom": ["1 O on 2 cations at 2.02 Å, -1.29 e", "3 OH on 2 cations at 2.17 Å, -0.68 e"]}, "cell_A": [[5.038, 0.0, 0.0], [-0.002, 5.249, 0.0], [0.0, 0.0, 23.7]], "fractional_positions": {"H": "0.9247 0.3604 0.7056; 0.4637 0.1917 0.6908; 0.9881 0.7525 0.6844; 0.8301 0.0065 0.6681; 0.3078 0.5596 0.6656; 0.2042 0.4991 0.3414; 0.7159 0.9015 0.3346; 0.4764 0.2352 0.2944", "O": "0.0110 0.9407 0.6756; 0.9786 0.4641 0.6743; 0.5358 0.1633 0.6537; 0.4500 0.6680 0.6508; 0.9341 0.1411 0.5693; 0.0592 0.6487 0.5687; 0.4533 0.2631 0.5482; 0.5439 0.7710 0.5478; 0.9145 0.3774 0.4671; 0.0719 0.8737 0.4641; 0.5369 0.7372 0.4409; 0.4536 0.2360 0.4389; 0.9243 0.1332 0.3655; 0.0884 0.6250 0.3605; 0.5701 0.7759 0.3340; 0.4261 0.2739 0.3326", "Zr": "0.7315 0.4675 0.5996; 0.2600 0.5351 0.4934; 0.7280 0.4581 0.3861", "Hf": "0.2692 0.9640 0.5983; 0.7343 0.0341 0.4926; 0.2701 0.9668 0.3860"}}, "notes_on_the_results": {"doubts": ["The bare film that its change counts from is only metastable, 0.79 J/m² over one that has left the phase, in r²SCAN+rVV10."]}, "run_times": ["a crystal's r²SCAN+rVV10 relaxation in VASP, with steps from PET-MAD, 2 runs (12 atoms): 219 to 255 s each on 16 vCPUs (AMD EPYC).", "a search of the faces with the learned potential PET-MAD, 5 runs (18 to 30 atoms): 143 to 482 s each on 16 vCPUs (AMD EPYC, Intel Xeon).", "a film's r²SCAN+rVV10 relaxation in VASP, with steps from PET-MAD, 3 runs (30 atoms): 217 to 274 s each on 16 vCPUs (AMD EPYC).", "relaxations with the learned potential PET-MAD, 4 runs (18 to 30 atoms): 29 to 36 s each on 8 vCPUs (AMD EPYC).", "a film's single points in VASP, in r²SCAN+rVV10, r²SCAN, PBEsol and the LDA, with Bader's charges by critic2 (30 atoms): 253 s on 16 vCPUs (AMD EPYC).", "a film's one-shot HSE06 single point in VASP, after one in r²SCAN+rVV10, 2 runs (18 to 30 atoms): 154 to 156 s each on 16 vCPUs (AMD EPYC, Intel Xeon).", "a film's HSE06 single point in VASP, after one in r²SCAN+rVV10, 2 runs (18 to 30 atoms): 896 to 924 s each on 16 vCPUs (AMD EPYC, Intel Xeon).", "a crystal's single points in VASP, in r²SCAN+rVV10, r²SCAN, PBEsol and the LDA, with Bader's charges by critic2 (12 atoms): 192 s on 8 vCPUs (AMD EPYC).", "a crystal's one-shot HSE06 single point in VASP, after one in r²SCAN+rVV10, 3 runs (12 atoms): 125 to 210 s each on 8 vCPUs (AMD EPYC).", "a crystal's HSE06 single point in VASP, after one in r²SCAN+rVV10 (12 atoms): 576 s on 16 vCPUs (Intel Xeon).", "a crystal's single points in VASP, in r²SCAN+rVV10, r²SCAN, PBEsol and the LDA, with Bader's charges by critic2, 2 runs (12 atoms): 215 to 322 s each on 16 vCPUs (AMD EPYC).", "a crystal's HSE06 single point in VASP, after one in r²SCAN+rVV10, 2 runs (12 atoms): 929 to 1,308 s each on 32 vCPUs (AMD EPYC).", "a film's r²SCAN+rVV10 relaxation in VASP, with steps from PET-MAD, 2 runs (18 atoms): 250 to 322 s each on 8 vCPUs (AMD EPYC, Intel Xeon).", "a film's single points in VASP, in r²SCAN+rVV10, r²SCAN, PBEsol and the LDA, with Bader's charges by critic2 (18 atoms): 301 s on 8 vCPUs (Intel Xeon).", "a molecule's r²SCAN+rVV10 relaxation in VASP, and its single points in the other functionals (3 atoms): 457 s on 16 vCPUs (AMD EPYC)."]}